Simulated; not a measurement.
{"formula": "Fe5Pt4", "space_group": "I4/mmm", "property": "optical response and colour of a metal", "method": {"name": "r²SCAN", "program": "dft", "known_error": "In our tests on 21 metals, its reflectance near 633 nm missed the measured one by 4 percentage points in the median, but by 19 to 28 in copper, TiN and AuAl₂, and in an earlier test by 38 in VN."}, "notes": ["The spectrum is that of independent particles, without local fields or spin–orbit coupling. The free electrons' damping isn't calculated, but taken as 0.1 eV. The transitions between bands are smeared by 0.1 eV, and their lifetimes, which would smooth peaks and dips, are left out.", "A reflectance is a flat surface's at normal incidence, and the colour is that of its mirror reflection in daylight. They and ε are means over polarisations. The film is free-standing and has that mean ε, and the sunlight is AM1.5G. The sphere is far smaller than the wavelength, and a value for a range is a mean over photon energy.", "These are the figures of the magnetic order that is given, and can change much with that order. The plasma energy and colour can be far off if the moments are false.", "The lowest plasmon is taken as the first energy at which ε₁ rises through zero with an ε₂ under 2, or under 5 if that zero is sharp.", "The remaining notes are on the crystal's structure and ground state.", "r²SCAN puts the magnetic metals Cr, Fe and Co too low in energy beside many of their compounds, so one that has been made can seem unstable, most of all where that element is among its competing phases.", "r²SCAN can give a metal moments that are too large, or that the real one lacks, and can choose the wrong order."], "values": {"unscreened_plasma_energy_of_free_electrons_eV": 5.65, "least_unscreened_plasma_energy_over_polarisations_eV": 5.41, "polarisation_of_plasmon_and_onset": "along c", "lowest_plasmon_eV": null, "interband_onset_eV": null, "reflectance_percent": {"450 nm": 62, "550 nm": 61, "633 nm": 61, "650 nm": 60}, "permittivity_at_633_nm": {"ε1": -3.2, "ε2": 28}, "interband_ε2": {"0.5 eV": 82, "0.75 eV": 38, "1 eV": 31, "1.25 eV": 30, "1.5 eV": 25, "2 eV": 27, "3 eV": 15, "5 eV": 6.9}, "plasmonic_quality_−ε1/ε2_at_633_nm": 0.11, "colour_CIELAB": {"L*": 82, "a*": 1, "b*": -1, "C*": 1}, "sunlight_absorbed_by_an_opaque_piece_percent": 35, "daylight_through_a_10_nm_film_percent": 17, "width_of_hyperbolic_range_eV": 0.0, "absorption_of_a_small_sphere_in_water_um2_per_um3": {"400 to 700 nm": 12, "700 to 1350 nm": 4.7}, "mean_interband_ε2_from_800_to_2500_nm": 37}, "structure": {"cell": {"a": 8.21, "c": 3.683}, "sites": [["Fe", "2a", 0, 0, 0], ["Fe", "8h", 0.3328, 0.3328, 0], ["Pt", "8i", 0.321, 0, 0]], "relaxed_in": "r²SCAN", "starting_structure": "a calculated one from the Alexandria database"}, "ground_state": {"method": "r²SCAN", "program": "dft", "energy_above_hull_meV_per_atom": 61, "magnetic_order": "ferromagnetic"}, "notes_on_the_results": {"notes": ["The free electrons' plasma energy is 5.65 eV (5.4 across c and 6.1 along c). The plasmon is given for light polarised along c, where the crystal conducts best. That polarisation's ε₁ first rises through zero at 10.22 eV, but with an ε₂ of 2.7 that is too damped to count as a plasmon. With such a loss a zero counts only if its width is under a fifth of its energy, and this one's width is 10.07 eV. That polarisation has no plasmon up to 24 eV.", "For light polarised along c, the ε₂ of the transitions between bands is already over 1 at 0.3 eV, the lowest energy that is looked at, so no onset is given.", "The absorption of a small sphere of it in water has no strong, clear peak between 0.5 and 5 eV, but rises to 76 μm² per μm³ by 5 eV. The sphere's plasmon needs ε₁ near −3.5 and a small ε₂.", "From 1.68 eV to 1.84 eV, ε₁ is negative for one polarisation and positive for another. But to count as hyperbolic it has to be larger in size than ε₂ in both, and no such range is 0.05 eV wide. Within that stretch it comes nearest at 1.76 eV, where ε is 0.73 + 28i across c and −4.6 + 24i along c."]}, "run_times": {"this_property": ["r²SCAN single point with independent-particle optics (9 atoms, 648 k-points, 84 empty bands, spin-polarised): 53 min on 4 vCPUs (AMD EPYC)."]}}